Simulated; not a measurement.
{"formula": "Ca5V3O12F", "space_group": "P-1", "property": "Bader charges", "method": {"name": "r²SCAN, with Bader's analysis of the density", "program": "our DFT code", "known_error": "In our tests on over 100 crystals, our DFT code's and VASP's mean charges of an element differed by 0.01 e in the median, and by about 0.3 e at most, in perchlorates, where our DFT code's match a calculation with all the electrons."}, "notes": ["Sites are numbered by element in the order of the structure's list, and are given only where an element's atoms differ by 0.05 e or more.", "A Bader charge is not an oxidation state: in a salt it's usually smaller, and in an alloy it also counts how the atoms share the space.", "Our own script averages the atoms' charges, and gives any maximum of the density on a bond between two like atoms of a non-metal or metalloid to those atoms.", "The remaining notes are on the crystal's structure and ground state.", "In our tests on thirteen oxides of pentavalent V, the gap in r²SCAN was from 13% narrower than the measured one to 30% wider, and more often wider."], "values": {"mean_charges_e": {"Ca": 1.65, "V": 2.23, "O": -1.17, "F": -0.85}, "charges_of_unlike_sites_e": {"O1": -1.17, "O2": -1.14, "O3": -1.14, "O4": -1.22, "O5": -1.17, "O6": -1.17, "O7": -1.19, "O8": -1.21, "O9": -1.21, "O10": -1.14, "O11": -1.15, "O12": -1.16}, "mean_basin_volumes_Å3": {"Ca": 12.0, "V": 7.3, "O": 15.2, "F": 17.3}}, "structure": {"cell": {"a": 6.992, "b": 9.619, "c": 9.676, "alpha": 119.82, "beta": 91.01, "gamma": 90.43}, "sites": [["Ca", "2i", 0.0029, 0.1609, 0.3061], ["Ca", "2i", 0.2393, 0.7348, 0.0028], ["Ca", "2i", 0.2502, 0.2591, 0.7564], ["Ca", "2i", 0.2613, 0.4971, 0.2436], ["Ca", "2i", 0.4981, 0.1613, 0.3474], ["V", "2i", 0.2386, 0.524, 0.6322], ["V", "2i", 0.2417, 0.8692, 0.3961], ["V", "2i", 0.2705, 0.1018, 0.9727], ["O", "2i", 0.0413, 0.6038, 0.7451], ["O", "2i", 0.0631, 0.1502, 0.9153], ["O", "2i", 0.0732, 0.7233, 0.2985], ["O", "2i", 0.2131, 0.9703, 0.5997], ["O", "2i", 0.2219, 0.3216, 0.5118], ["O", "2i", 0.2453, 0.9879, 0.3118], ["O", "2i", 0.2792, 0.1924, 0.176], ["O", "2i", 0.2749, 0.8955, 0.8746], ["O", "2i", 0.2748, 0.6247, 0.529], ["O", "2i", 0.4157, 0.5618, 0.7686], ["O", "2i", 0.4474, 0.1696, 0.9018], ["O", "2i", 0.452, 0.7714, 0.3664], ["F", "2i", 0.2462, 0.4919, 1.0016]], "relaxed_in": "r²SCAN", "starting_structure": "a measured one from the Crystallography Open Database"}, "ground_state": {"method": "r²SCAN", "program": "our DFT code", "energy_above_hull_meV_per_atom": 0, "magnetic_order": "none"}, "run_times": {"this_property": ["Our DFT code, r²SCAN single point with Bader charges (42 atoms, 80 k-points): 37 s on 16 vCPUs (AMD EPYC)."]}}